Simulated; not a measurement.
{"formula": "Ag2O3", "space_group": "Fdd2", "property": "point defect", "of": {"defect": "N on O's site", "site": ["O", "16b", 0.0173, 0.3323, 0.1199]}, "method": {"name": "r²SCAN supercell at one k-point, searched from several starting structures in PBEsol, corrected for its size, and set against HSE06's band edges", "program": "VASP 6.6.1, with our DFT code for the band edges and the permittivity, and pydefect 0.10.1 for the correction", "known_error": "Twenty-four acceptors' levels were 0.26 eV from measured ones on average, and mostly too deep; formation energies were 0.5 eV off for Schottky and Frenkel pairs, nearly all in halides, and a like calculation of neutral oxygen vacancies was 0.8 eV off."}, "notes": ["Charges from +1 to −1 were calculated, in a supercell of 80 atoms whose images lie 10.5 Å apart. There, at one mean-value k-point, away from Γ, VASP relaxed eleven defect structures with PBEsol, and then, with r²SCAN, the best at each charge that the defect held. A relaxation stops, often at its first step in the second functional, once it is predicted to gain under 4 meV more in the first or 8 meV in the second, and that gain is counted. One that runs out of steps may have up to 50 meV left. The size correction (after Kumagai and Oba) uses a static permittivity of 9.2 to 15.6 by axis. Of two sites it is on the one that is lowest at a charge of −1, by 0.28 eV in PBEsol. Its other charges were started only there, and on another site its levels may differ.", "The remaining notes are on the crystal's structure and ground state.", "In our tests on oxides and fluorides of Cu or Ag that is beyond divalent, the gap in r²SCAN was typically 45 to 65% narrower than HSE06's, which may itself be too wide."], "caution": "Some of these results are doubtful; see the notes after them.", "structure": {"cell": {"a": 10.495, "b": 12.902, "c": 3.695}, "sites": [["Ag", "16b", 0.1175, 0.2035, 0], ["O", "8a", 0, 0, 0.0864], ["O", "16b", 0.0173, 0.3323, 0.1199]], "relaxed_in": "r²SCAN", "starting_structure": "a measured one from the Crystallography Open Database"}, "values": {"host_band_gap_eV": 1.75, "stable_charges": [1, 0, -1], "transition_levels": [{"charges": "+1/0", "above_valence_band_eV": 0.74, "below_conduction_band_eV": 1.02}, {"charges": "0/-1", "above_valence_band_eV": 1.71, "below_conduction_band_eV": 0.04}], "formation_energy_with_fermi_level_at_valence_band_top_eV": {"+1": 3.58, "0": 4.32, "-1": 6.03}, "formation_energy_with_fermi_level_in_mid_gap_eV": 4.32, "growth_for_these_energies": {"chemical_potentials_from_elements_at_0_K_eV": {"N": -1.21, "O": 0.0}, "in_equilibrium_with": ["the phases into which the crystal would decompose, in its place", "solid AgO from the Materials Project", "solid Ag₇O₈(NO₃) from the Materials Project"]}, "unpaired_electrons": {"+1": 0, "0": 1, "-1": 0}}, "ground_state": {"method": "r²SCAN", "program": "our DFT code", "energy_above_hull_meV_per_atom": 86, "magnetic_order": "none"}, "notes_on_the_results": {"notes": ["Aligned by the mean electrostatic potential, HSE06's valence-band top lies 0.86 eV below r²SCAN's, and its conduction-band bottom 0.21 eV above r²SCAN's, whose gap is 0.68 eV with the supercell's settings. Unless it is said below, a deep level stays put while those edges move, so its depth changes by that edge's shift.", "At a charge of −1, it has 3 Ag at 2.01 Å, where O had 3 Ag at 2.02 to 2.05 Å. At a charge of 0, with one unpaired electron and 76% of the atoms' spin on one N, it has 3 Ag at 2.00 to 2.03 Å, where O had 3 Ag at 2.02 to 2.05 Å. At a charge of +1, it has 1 O at 1.29 Å and 2 Ag at 2.01 to 2.13 Å, where O had 3 Ag at 2.02 to 2.05 Å (of which 1 Ag is now 2.75 Å away), and lies 0.8 Å off the site, and one O atom has moved 0.7 Å towards the defect's site.", "By these energies the crystal can't form from O₂ at 1000 K and 1 bar (−1.10 eV for O), so, of the growths that its competing phases allow, the one that needs the least of that gas is taken, whether or not it is the best. These energies put the crystal 80 meV per atom above its competing phases of other formulas, so it is taken as level with them, which narrows the chemical potentials' range or fixes them.", "Not every starting structure settled in the search for a distortion that traps a hole at a charge of −1, so a lower state at a charge of 0 may have been missed.", "No growth is in equilibrium with so unstable a crystal. Its own atoms' chemical potentials are on average 0.08 eV higher than those that are used, and one element's may be many times that, which would shift the formation energies, but not the levels.", "The level (+1/0) lies inside r²SCAN's own valence band, and would leave the gap if it moved with that edge to HSE06's. The level (0/−1) lies inside r²SCAN's own conduction band, and would leave the gap if it moved with that edge to HSE06's. The level (0/−1) lies so near the conduction-band bottom that the charge −1 may not be stable. Only the nearest neighbours are listed, so longer bonds may be left out."]}, "run_times": {"this_property": ["Our DFT code, r²SCAN single point (10 atoms, 81 k-points): 11 s on 4 vCPUs (AMD EPYC).", "Our DFT code, HSE06 single point with band energies (10 atoms, 192 k-points, bands at 5 k-points): 1.9 min on 16 vCPUs (AMD EPYC).", "Our DFT code, r²SCAN single point with band energies (10 atoms, 192 k-points, bands at 4 k-points): 13 s on 4 vCPUs (AMD EPYC).", "Our DFT code, r²SCAN DFPT Γ-point phonons, permittivity and Born charges with their ground state (10 atoms, 192 k-points, further k-points of its own for the field's response): 2.8 min on 4 vCPUs (Intel Xeon Platinum 8488C).", "pydefect, finite-size charge corrections, 15 runs: 2 to 3 s each on 4 vCPUs, summing to 33 s.", "Its runs, timed or not, include those on the perfect crystal, and any on an element, but not those behind its hull of competing phases."]}}